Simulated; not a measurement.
{"formula": "Zr3TaFe4", "space_group": "P4/mmm", "property": "magnetocrystalline anisotropy and orbital moments", "method": {"name": "r²SCAN with spin–orbit coupling, in the projected form, by second variation, summed by tetrahedra", "program": "dft", "known_error": "On 20 ferromagnetic metals in our tests, given their measured structures and orders, it had the measured easy direction for 16 and the anisotropy constant within a factor of two for 10, but another order can reverse its sign. r²SCAN has no unique form for spins that can tilt. On 60 random magnets with small cells, in the DFT code but with smearing, older PAW data and coarser k-meshes, the spin–orbit part in its multicollinear form, which we trust less, differed from the projected form's by a median of 21%, and had the other sign for 6. In the projected form, second variation came within 10% of self-consistent runs for 56 of the 58 of those that had both."}, "notes": ["In the calculated order, spins are parallel out to 2.91 Å, and opposed in half of the Fe1–Fe1 pairs at 3.13 Å and in half of the Fe2–Fe2 pairs at 3.13 Å. An element's sites are numbered as they come in the structure. The real crystal's pattern can be another.", "With so heavy an element, second variation can be a third off a self-consistent result.", "The anisotropy is for 0 K, and includes the dipolar energy. We haven't tested the orbital moments against measurements.", "The remaining notes are on the crystal's structure and ground state.", "r²SCAN puts the magnetic metals Cr, Fe and Co too low in energy beside many of their compounds, so one that has been made can seem unstable, most of all where that element is among its competing phases.", "r²SCAN can give a metal moments that are too large, or that the real one lacks, and can choose the wrong order."], "caution": "The crystal's structure or ground state is in some doubt; see the notes after the results.", "structure": {"cell": {"a": 3.132, "c": 12.758}, "sites": [["Zr", "1a", 0, 0, 0], ["Zr", "2g", 0, 0, 0.2521], ["Ta", "1b", 0, 0, 0.5], ["Fe", "2h", 0.5, 0.5, 0.1276], ["Fe", "2h", 0.5, 0.5, 0.386]], "relaxed_in": "r²SCAN", "starting_structure": "a calculated one from the Alexandria database"}, "values": {"anisotropy_constant_MJ_per_m3": 1.08, "anisotropy_energy_meV_per_magnetic_atom": 0.21, "easy_axis": "b", "hard_axis": "c", "direction_is_clear_of_the_k_point_error": true, "orbital_moments_μB": {"spins along b": {"Fe1": 0.02, "Fe2": 0.037}, "spins along a": {"Fe1": 0.02, "Fe2": 0.031}}}, "ground_state": {"method": "r²SCAN", "program": "dft", "energy_above_hull_meV_per_atom": 119, "magnetic_order": "antiferromagnetic"}, "notes_on_the_results": {"notes": ["Spin–orbit coupling is added to the collinear state by second variation. In r²SCAN the spin moments within atomic spheres are Fe1 ±1.45, Fe2 ±1.51 μB.", "The easiest direction is b. Spins along a cost 0.211 meV per magnetic atom more, and along c, the hardest, 0.223. The barrier between the first two is K = 1.08 MJ/m³, to within about 0.03 from the k-points and how they are summed. The order has less symmetry than the crystal, and this is for the domain whose spins are reversed by the shortest step along b and kept by that along a.", "In meV per magnetic atom, the energy along a less that along b is made of +0.241 from spin–orbit coupling in second variation with smearing, −0.013 from removing the smearing and −0.017 from the dipolar fields between the atoms (without a sample's shape). Half the change in each element's spin–orbit energy is Zr +0.047, Ta +0.234, Fe −0.047. That splits what two elements cause together equally between them, and would add up to the first part if second order were exact.", "Orbital moments are means over a site's atoms, projected on orthogonalised (Löwdin) atomic orbitals, in second variation, and positive where parallel to the atom's spin.", "The dipolar part is summed over the spin density of the run without spin–orbit coupling. It leaves out each atom's field on itself, taking an atom to be all the points that lie nearest to it. With touching spheres as the atoms, it would be −0.016 meV per magnetic atom, in place of −0.017.", "In its projected form, r²SCAN sees the spin density only along the direction that is being tested, so a tilt of the spins away from that direction has no exchange field.", "The finest k-mesh has 3,888 points. The directions' energies are summed on it by tetrahedra, which have no smearing but converge more slowly with the k-mesh. The density, the spin and orbital moments and the elements' shares have a Gaussian smearing of 0.1 eV. The PAW data and the cutoff, of 561 eV, are the defaults of the DFT code.", "The remaining notes are on the crystal's structure and ground state.", "In its magnetic order, a distortion strains the crystal by up to 1.0%, which is averaged out in the structure that is given."]}, "run_times": {"this_property": ["r²SCAN single point (16 atoms, 144 k-points, spin-polarised): 56 s on 8 vCPUs (Intel Xeon).", "NumPy and SciPy, dipolar sum over the spin density: 9 s on 8 vCPUs (Intel Xeon).", "r²SCAN single point with force-theorem magnetic anisotropy, continued from the converged state, 2 runs (16 atoms, 144 k-points, spin-polarised): 8.8 min (1,152-point k-mesh for the non-self-consistent bands) and 21 min (3,888-point k-mesh for the non-self-consistent bands) on 8 vCPUs (Intel Xeon).", "Together these used 4.2 vCPU-hours."]}}